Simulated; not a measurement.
{"formula": "Ca3Mn2O6", "space_group": "I4/mmm", "property": "lattice thermal conductivity", "of": {"temperature_K": 300}, "method": {"name": "harmonic phonons by finite displacements in r²SCAN+U", "program": "Our DFT code for the forces and phonopy 4.13 for the interpolation, with our own scripts for the force constants and sums", "known_error": "In our tests of r²SCAN, 11 of 136 crystals with a measured structure had an imaginary mode, and in 7 crystals whose lowest mode was at 20i to 73i cm⁻¹, VASP's lay within 9 cm⁻¹ of it."}, "notes": ["Its magnetic state has less symmetry than its space group, as has any distortion that comes with it, which can split modes, and where it makes two kinds of one named point, the softer is listed.", "Wavevectors q are in the reciprocal axes of the conventional cell.", "The remaining notes are on the crystal's structure and ground state.", "In our tests on oxides, the gap in r²SCAN with a U missed measured ones by 0.5 eV on average, and was about as often too wide as too narrow.", "r²SCAN+U can choose the wrong magnetic order, or give one to a crystal that really has none."], "caution": "Some of these results are doubtful; see the notes after them.", "structure": {"cell": {"a": 3.733, "c": 19.165}, "sites": [["Ca", "2a", 0, 0, 0], ["Ca", "4e", 0, 0, 0.1854], ["Mn", "4e", 0, 0, 0.4056], ["O", "4e", 0, 0, 0.3014], ["O", "8g", 0, 0.5, 0.0809]], "relaxed_in": "r²SCAN+U (U = 1.7 eV on Mn)", "starting_structure": "a calculated one from the Alexandria database"}, "values": {"conductivity_W_per_m_K": null}, "ground_state": {"method": "r²SCAN+U", "program": "our DFT code", "energy_above_hull_meV_per_atom": 62, "magnetic_order": "antiferromagnetic"}, "notes_on_the_results": {"notes": ["No conductivity was calculated, since the Boltzmann equation needs every phonon to be real.", "There are imaginary modes at 2 of the 5 wavevectors that were calculated. The lowest calculated mode is 67i cm⁻¹ at q = (1/2, 1/2, 0). It has 75% of its kinetic energy on O and 25% on Ca, and moves the atoms mostly perpendicular to c. O moves furthest. So the crystal would distort at 0 K, unless zero-point motion prevents it. Heat can make such a structure stable, which harmonic phonons can't show.", "The remaining notes are on the crystal's structure and ground state.", "Another structure of this formula, one built by analogy in space group R-3c, lies 52 meV per atom below the crystal."]}, "run_times": {"this_property": ["Our DFT code, r²SCAN+U single point, 49 runs (spin-polarised): from 13 s (22 atoms, 96 k-points) to 1.9 min (44 atoms, 48 k-points) on 16 vCPUs, summing to 36 min.", "Our DFT code, PBEsol+U single point, 4 runs (22 atoms, spin-polarised): from 5 s (24 k-points, light settings) to 13 s (36 k-points) on 4 vCPUs (Intel Xeon), summing to 31 s.", "Our DFT code, PBEsol+U single point (22 atoms, 144 k-points, spin-polarised): 11 s on 16 vCPUs (Intel Xeon).", "Our DFT code, PBEsol+U search for the lowest filling of the orbitals, 2 runs (22 atoms, 15 k-points, spin-polarised, light settings): 4 to 5 s each on 4 vCPUs (Intel Xeon).", "Our DFT code, PBEsol+U relaxation (22 atoms, 36 k-points, spin-polarised, 6 steps): 16 s on 16 vCPUs (Intel Xeon).", "Our DFT code, PBEsol+U single point with band energies, 2 runs (22 atoms, 144 k-points, spin-polarised): 10 s (bands at 15 k-points) and 19 s (bands at 63 k-points) on 16 vCPUs.", "Our DFT code, PBEsol+U DFPT permittivity and Born charges with their ground state (22 atoms, 120 k-points, further k-points of its own for the field's response, spin-polarised): 42 s on 16 vCPUs (Intel Xeon).", "phonopy, phonon spectrum and thermal properties from given force constants (11 atoms): 3 s on 4 vCPUs (AMD EPYC).", "phonopy, phonon density of states from given force constants (11 atoms): 2 s on 4 vCPUs (AMD EPYC).", "Together these used 10 vCPU-hours."]}}